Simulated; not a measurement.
{"film": "amorphous In–Ga–Zn oxide (In:Ga:Zn = 3:2:1)", "defect": "an oxygen vacancy", "method": "Plane-wave PAW DFT in VASP 6.6.1, with the potentials In_d, Ga_d_GW, Zn, O and H, at 450 eV, in a periodic amorphous cell of about 72 metal atoms, made self-consistent at the one k-point (¼, ¼, ¼). Each run begins with a rough one in PBEsol, which in a charged cell gives a BRMIX warning, as it starts from neutral atoms. Every run is a single point at a structure that r²SCAN relaxed in our DFT code, in a cell that a learned potential had quenched. A defect's structure is a minimum from a search about one site. It needn't be the lowest there, nor its charge the stable one. The cell has one defect for about 100 O, and a uniform background cancels any charge. Its O are matched to the perfect film's by the least movement, which also names any vacant site, and a distance from the defect is from the nearest of that site and its H. The O K edge is the absorption of X-rays by one O's 1s electron, in the dipole approximation, as the mean of three polarisations. The cell is made self-consistent, without spin, with a whole 1s electron or half of one taken from that O and from the cell, in the meta-GGA r²SCAN or LAK. With that density held, the empty levels are found at four special k-points. A line's energy is its level, plus the cost in total energy of the whole hole in the same functional, plus one constant for each method, which puts crystalline ZnO's highest peak at 537.6 eV, the median of seven published spectra, which span 1.1 eV. Lines are Gaussians, 1 eV wide at half height, and there are no vibrations or excitations of a second electron. Everything is for 528 to 548 eV. The edge is where the cross-section first reaches 0.25 Mb, the mean energy is weighted by it, and a peak is a maximum that stands out by 3% of the highest. An initial-state shift is the depth of r²SCAN's 1s level with no hole, less the mean in the perfect cell. For that, the levels of the half of the atoms that lie furthest from the defect are aligned with the perfect cell's. The O is the hydroxyl's, or at a vacancy the one within 4 Å whose level the vacancy changes most, up or down. It's compared with the O at the same site of the perfect film. A film's spectrum would be the mean over all its O. In, Ga and Zn count as bonded to O within 2.65, 2.35 and 2.5 Å, and to H within 2.45, 2.2 and 2.25, and H to O within 1.3.", "film's_making": "The film is modelled by 8 cubic, periodic and stoichiometric cells of 174 atoms, with no surface and no hydrogen of their own. A learned potential cooled each from a melt, at 10 K/ps from 1,900 to 700 K, at no pressure. r²SCAN relaxed the cells to zero pressure, though a cube keeps a shear stress of about 1 GPa, and aged them: it put a vacancy (neutral, and +2) or a proton at each O, or a hydride beside each metal atom, relaxed, undid that and relaxed again, and kept any form that was over 0.04 eV lower with no O–O or metal–metal bond. A wider search can still find lower ones. A sputtered or ALD film isn't made so, and its structure may differ.", "known_errors": "At three sites in r²SCAN with a whole hole, a 3×3×3 mesh in place of the four k-points changed the cross-section by 1% on average, and moved the edge and peaks by at most 0.1 eV, though a faint peak can come or go. No larger cell was tried, and no second code has repeated a spectrum.", "lab_check": "Six measured peaks of crystalline β-Ga₂O₃, In₂O₃ and Mg(OH)₂ were compared with our nearest ones. On the scale that we had fixed beforehand, from the highest peaks of ZnO and MgO, r²SCAN's with a whole hole were 1.0 eV off on average, or 30% of the peaks' spacing, which misses our bar of 15%. That matched different peaks of MgO, so after seeing the spectra we set the scale here on ZnO alone. On it the miss is 0.5 eV (15%) with a whole hole in either functional, which is no fresh test. Half a hole does as well on the oxides, but gives no separate first peak in the hydroxide. The heights weren't checked, and we found no measured spectrum of a film like these or of a defect.", "series": "O K edges: oxygen vacancies in amorphous In–Ga–Zn oxide (In:Ga:Zn = 3:2:1)", "cell": {"name": "cell 7, site 78", "atoms_with_no_defect": "In36 Ga24 Zn12 O102", "side_Å": 13.07, "film's_density_g/cm³": 6.15}, "charge": "0", "metals_about_the_vacant_site_in_the_perfect_film": "InGaZn", "atoms_within_4_Å_of_the_defect_or_described_below,_by_their_numbers_in_this_cell,_xyz_in_Å": "the vacant site: 0.00 0.00 0.00; Zn 67: 1.17 0.05 -0.91; Ga 58: 0.50 -0.73 1.40; In 18: -1.42 -1.47 -1.40; O 86: 0.60 -1.93 -1.67; O 94: -2.21 0.59 -1.62; O 158: 0.60 1.09 -2.53; O 130: -2.05 -2.10 0.45; O 82: -0.89 -0.74 2.75; O 111: 0.90 -2.57 1.28; In 1: -0.81 2.40 -1.84; O 107: -2.65 1.00 1.42; O 104: 2.01 -0.35 2.50; O 139: 2.89 0.91 -1.15; Ga 59: 1.28 -3.13 -0.39; Ga 50: -1.53 1.92 2.46; O 100: 0.53 3.43 -0.38; O 165: 0.34 2.24 2.69; Zn 71: 2.33 2.71 -0.42; In 28: -2.90 -0.99 1.93; Zn 62: 2.24 1.56 2.64; Zn 60: -3.69 0.98 -0.21", "O": "atom 111", "is": "the most changed O within 4 Å", "neighbours_(and_how_many_O_each_metal_has)": "Ga at 1.80 Å (4 O), Ga at 1.89 Å (3 O), Zn at 1.94 Å (4 O)", "from_the_defect_Å": 3.0, "in_the_perfect_film": "Ga at 1.81 Å (4 O), Ga at 1.85 Å (4 O), Zn at 1.96 Å (4 O)", "moved_from_there_Å": 0.05, "initial-state_shift_in_r²SCAN_eV": -0.05, "of_which_the_change_from_the_perfect_film_eV": -0.18, "absorption_in_the_perfect_film": {"cross-section_in_Mb_at_every_0.5_eV_from_528_eV": {"r²SCAN, whole hole": "0.00 0.00 0.00 0.00 0.00 0.00 0.01 0.05 0.11 0.21 0.31 0.44 0.61 0.80 0.97 1.01 1.03 1.14 1.08 0.97 0.97 0.94 0.82 0.71 0.59 0.50 0.50 0.47 0.44 0.40 0.34 0.31 0.34 0.36 0.36 0.35 0.34 0.33 0.32 0.33 0.34", "r²SCAN, half a hole": "0.00 0.00 0.00 0.00 0.00 0.01 0.03 0.07 0.11 0.18 0.27 0.37 0.49 0.63 0.74 0.78 0.90 1.10 1.21 1.19 1.23 1.26 1.17 1.00 0.82 0.73 0.67 0.64 0.60 0.51 0.43 0.43 0.45 0.44 0.44 0.43 0.40 0.39 0.39 0.39 0.40", "LAK, whole hole": "0.00 0.00 0.00 0.00 0.00 0.00 0.02 0.06 0.13 0.22 0.32 0.44 0.59 0.78 0.94 1.00 1.04 1.13 1.03 0.92 0.92 0.89 0.79 0.70 0.58 0.49 0.48 0.45 0.42 0.38 0.33 0.31 0.34 0.36 0.35 0.34 0.33 0.32 0.31 0.32 0.33"}, "peaks_in_eV_(and_Mb)": {"r²SCAN, whole hole": "536.6 (1.15), 544.5 (0.36)", "r²SCAN, half a hole": "538.4 (1.27)", "LAK, whole hole": "536.5 (1.13), 544.5 (0.36)"}, "edge_eV": {"r²SCAN, whole hole": 532.71, "r²SCAN, half a hole": 532.92, "LAK, whole hole": 532.63}, "mean_energy_eV": {"r²SCAN, whole hole": 538.86, "r²SCAN, half a hole": 539.37, "LAK, whole hole": 538.83}}, "absorption_with_the_defect": {"cross-section_in_Mb_at_every_0.5_eV_from_528_eV": {"r²SCAN, whole hole": "0.00 0.00 0.00 0.00 0.00 0.01 0.04 0.10 0.19 0.30 0.39 0.47 0.58 0.77 0.87 0.90 0.98 1.00 0.90 0.90 0.95 0.89 0.80 0.72 0.62 0.56 0.52 0.48 0.45 0.44 0.41 0.40 0.41 0.39 0.37 0.37 0.36 0.34 0.33 0.33 0.33", "r²SCAN, half a hole": "0.00 0.00 0.00 0.00 0.01 0.04 0.07 0.12 0.19 0.27 0.35 0.43 0.57 0.66 0.71 0.77 0.90 1.04 1.06 1.10 1.14 1.05 1.01 0.97 0.86 0.76 0.71 0.65 0.61 0.56 0.54 0.54 0.50 0.46 0.46 0.46 0.44 0.41 0.39 0.39 0.38", "LAK, whole hole": "0.00 0.00 0.00 0.00 0.00 0.01 0.05 0.11 0.22 0.31 0.39 0.45 0.57 0.75 0.85 0.90 0.98 0.97 0.85 0.86 0.89 0.85 0.79 0.72 0.61 0.54 0.49 0.45 0.43 0.43 0.40 0.39 0.41 0.38 0.36 0.37 0.35 0.33 0.32 0.31 0.31"}, "peaks_in_eV_(and_Mb)": {"r²SCAN, whole hole": "536.3 (1.01), 538.0 (0.95)", "r²SCAN, half a hole": "537.9 (1.14)", "LAK, whole hole": "536.2 (1.00), 537.9 (0.89)"}, "edge_eV": {"r²SCAN, whole hole": 532.25, "r²SCAN, half a hole": 532.4, "LAK, whole hole": 532.15}, "mean_energy_eV": {"r²SCAN, whole hole": 538.95, "r²SCAN, half a hole": 539.35, "LAK, whole hole": 538.91}}, "change_from_the_perfect_film_eV": {"edge": {"r²SCAN, whole hole": -0.46, "r²SCAN, half a hole": -0.52, "LAK, whole hole": -0.48}, "mean energy": {"r²SCAN, whole hole": 0.08, "r²SCAN, half a hole": -0.02, "LAK, whole hole": 0.08}}, "run_times": ["r²SCAN ground state, with core levels and field gradients, in VASP, 2 runs (173 to 174 atoms): 712 to 1,096 s each on 16 vCPUs (AMD EPYC, Intel Xeon).", "r²SCAN single point with a core hole, and its absorption at that density, in VASP, 2 runs (173 to 174 atoms): 2,708 to 2,713 s each on 16 vCPUs (AMD EPYC).", "r²SCAN single point with half a core hole, and its absorption at that density, in VASP, 2 runs (173 to 174 atoms): 2,438 to 2,691 s each on 16 vCPUs (AMD EPYC).", "LAK single point with a core hole, and its absorption at that density, in VASP, 2 runs (173 to 174 atoms): 3,844 to 5,144 s each on 16 vCPUs (AMD EPYC).", "LAK ground state, with core levels and field gradients, in VASP, 2 runs (173 to 174 atoms): 807 to 1,466 s each on 16 vCPUs (AMD EPYC, Intel Xeon)."]}